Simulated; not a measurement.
{"formula": "CdInSbTe", "space_group": "R3m", "property": "point defect", "of": {"defect": "Te on Sb's site"}, "method": {"name": "r²SCAN+rVV10 supercell at one k-point, searched from several starting structures in PBEsol, corrected for its size, and set against HSE06's band edges", "program": "VASP 6.6.1, with our DFT code for the band edges and the permittivity, and pydefect 0.10.1 for the correction", "known_error": "This sort of defect wasn't checked systematically, but donors' levels deeper than 0.1 eV were 0.4 eV from measured ones on average, and anion vacancies' 0.6 eV; formation energies were 0.5 eV off for Schottky and Frenkel pairs, nearly all in halides, and a like calculation of neutral oxygen vacancies was 0.8 eV off."}, "notes": ["Only the nearest neighbours are listed, so longer bonds may be left out.", "The remaining notes are on the crystal's structure and ground state.", "The ground state's two gaps alone don't show whether spin–orbit coupling has inverted the bands.", "Without spin–orbit coupling, a narrow gap in r²SCAN+rVV10 of a compound of Sb, Te, Hg or Tl can be too wide as well as too narrow.", "With spin–orbit coupling a gap in r²SCAN+rVV10 is usually too narrow, unless the bands are inverted, so it needn't be nearer the real one than the gap without."], "caution": "Some of these results are doubtful; see the notes after them.", "structure": {"cell": {"a": 4.605, "c": 22.666}, "sites": [["Cd", "3a", 0, 0, 0], ["In", "3a", 0, 0, 0.4961], ["Sb", "3a", 0, 0, 0.123], ["Te", "3a", 0, 0, 0.6217]], "relaxed_in": "r²SCAN+rVV10", "starting_structure": "a calculated one, made by putting other elements into a structure from the Materials Project or the Crystallography Open Database and relaxing it with the learned potential PET-OMat"}, "values": {"host_band_gap_eV": 0.81, "stable_charges": [1, 0], "transition_levels": [{"charges": "+1/0", "above_valence_band_eV": 0.81, "below_conduction_band_eV": 0.0, "kind": "shallow donor"}], "formation_energy_with_fermi_level_at_valence_band_top_eV": {"+1": -0.32, "0": 0.49}, "formation_energy_with_fermi_level_in_mid_gap_eV": 0.09, "growth_for_these_energies": {"favours_the_defect": "most", "chemical_potentials_from_elements_at_0_K_eV": {"Te": -0.53, "Sb": -0.05}, "in_equilibrium_with": ["the phases into which the crystal would decompose, in its place", "solid InSb from the Materials Project", "solid InTe (structure by analogy)"]}, "opposite_growth": {"chemical_potentials_from_elements_at_0_K_eV": {"Te": -0.87, "Sb": 0.0}, "in_equilibrium_with": ["the phases into which the crystal would decompose, in its place", "solid CdTe from the Materials Project", "solid CdSb from the Materials Project"], "adds_to_formation_energy_eV": 0.4}}, "ground_state": {"method": "r²SCAN+rVV10", "program": "our DFT code", "energy_above_hull_meV_per_atom": 17, "magnetic_order": "none"}, "notes_on_the_results": {"notes": ["Charges from +1 to −1 were calculated, in a supercell of 48 atoms whose images lie 12.2 Å apart. There, at one mean-value k-point, away from Γ, VASP relaxed eleven defect structures with PBEsol, and then, with r²SCAN+rVV10, the best at each charge that the defect held. A relaxation stops, often at its first step in the second functional, once it is predicted to gain under 4 meV more in the first or 8 meV in the second, and that gain is counted. One that runs out of steps may have up to 50 meV left. The size correction (after Kumagai and Oba) uses a static permittivity of 13.3 to 13.8 by axis. Across a direct gap of only 0.54 eV that permittivity may be too large, and so the correction too small.", "Aligned by the mean electrostatic potential, HSE06's valence-band top lies 0.15 eV below r²SCAN+rVV10's, and its conduction-band bottom 0.15 eV above r²SCAN+rVV10's, whose gap is 0.51 eV with the supercell's settings. These values leave out spin–orbit coupling, which narrows the ground state's gap by 0.23 eV. Unless it is said below, a deep level stays put while those edges move, so its depth changes by that edge's shift.", "The level (+1/0) is shallow: no deeper state of its electron was found by a search that began in PBEsol, and a hydrogen-like model with a calculated band mass of 0.067 free-electron masses binds it by under 0.01 eV.", "At a charge of +1, it has 1 Cd at 2.90 Å and 3 In at 2.91 Å, where Sb had 1 Cd at 2.79 Å and 3 In at 2.81 Å.", "These energies put the crystal 17 meV per atom above its competing phases of other formulas, which is within the functional's error, so it is taken as level with them, which narrows the chemical potentials' range or fixes them.", "At a charge of −1 the extra electrons spread widely from each of the search's usual starting structures that settled in PBEsol, whose conduction band lies too low. So four distorted starting structures were relaxed again at a k-point where that band lies 0.15 eV higher. The lowest structure that kept those electrons localised was relaxed in r²SCAN+rVV10 at the usual k-point, and kept them there too.", "With the Fermi level at the valence-band top, the formation energy is 2.82 eV at a charge of −1. By these runs that charge is never stable, and in a larger cell the defect may not keep it.", "With the Fermi level less than 0.32 eV above the valence-band top its energy is below zero, so it would form until it had pushed the Fermi level back."]}, "run_times": {"this_property": ["Our DFT code, r²SCAN single point, 2 runs (4 atoms): 4 s (64 k-points) and 8 s (256 k-points) on 4 vCPUs (Intel Xeon 6975P-C).", "Our DFT code, r²SCAN single point with band energies, 3 runs (4 atoms, 196 k-points): from 5 s (bands at 3 k-points) to 24 s (bands at 98 k-points) on 4 vCPUs, summing to 34 s.", "Our DFT code, HSE06 single point (4 atoms, 108 k-points): 27 s on 16 vCPUs (AMD EPYC).", "Our DFT code, r²SCAN DFPT Γ-point phonons, permittivity and Born charges with their ground state (4 atoms, 256 k-points, further k-points of its own for the field's response): 2.1 min on 4 vCPUs (Intel Xeon 6975P-C).", "pydefect, finite-size charge corrections, 11 runs: 2 to 3 s each on 4 vCPUs (AMD EPYC), summing to 24 s.", "Its runs, timed or not, include those on the perfect crystal, and any on an element, but not those behind its hull of competing phases."]}}